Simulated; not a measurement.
{"formula": "CoF3", "space_group": "C2/c", "property": "shifts of the vibrations at Γ with pressure", "method": {"name": "harmonic modes at Γ, from force constants by displacements in r²SCAN+U, in cells with 2% less and more volume, with the shape and atoms relaxed, in the same magnetic order", "program": "The DFT code, with our own scripts for the modes and their slopes", "known_error": "We haven't tested a magnet's slopes against measurement, but in 14 insulators without moments, half of 62 measured slopes, all under 10 cm⁻¹ per GPa, were met within 0.4."}, "notes": ["A Grüneisen parameter is −d ln ν/d ln V, and a slope is that times the frequency over the bulk modulus, both at zero pressure and 0 K.", "In our tests, two codes' Grüneisen parameters differed by up to 0.15 for lines above 170 cm⁻¹, and mostly by up to 0.4 for those from 90 to 150, and none under 90 was compared. For a line near 90 cm⁻¹ that pressure softens fast, they were −5.9 and −4.4.", "Polar modes are taken at their transverse frequencies.", "The magnetic order lowers the symmetry, and so splits some lines. Their means are given.", "The cell's angles change too, so the axes' changes needn't add up to the volume's.", "Wavevectors q are in the reciprocal axes of the conventional cell.", "The remaining notes are on the crystal's structure and ground state.", "In our tests on five chlorides and bromides, the gap in r²SCAN with a U was up to 1.5 eV too narrow. We have tested no fluoride, whose gap may be several eV too narrow.", "r²SCAN+U can choose the wrong magnetic order, or give one to a crystal that really has none.", "With a U, an order of the d orbitals can distort a crystal far more than it really does."], "caution": "Some of these results are doubtful; see the notes after them.", "values": {"highest_mode_slope_cm-1_per_GPa": -0.8, "highest_mode_gruneisen_parameter": -0.03, "least_gruneisen_parameter_of_modes_from_50_cm-1": null, "modes": [{"frequency_cm-1": 120, "symmetry": "Bg", "allowed_in": "Raman", "gruneisen_parameter": 1.6, "slope_cm-1_per_GPa": 7.8, "kinetic_energy_and_motion": "F 100%"}, {"frequency_cm-1": 121, "symmetry": "Ag", "allowed_in": "Raman", "gruneisen_parameter": 3.8, "slope_cm-1_per_GPa": 17.9, "kinetic_energy_and_motion": "F 100%"}, {"frequency_cm-1": 171, "symmetry": "Au", "allowed_in": "infrared", "gruneisen_parameter": 0.03, "slope_cm-1_per_GPa": 0.2, "kinetic_energy_and_motion": "F 90%"}, {"frequency_cm-1": 175, "symmetry": "Bu", "allowed_in": "infrared", "gruneisen_parameter": -0.16, "slope_cm-1_per_GPa": -1.1, "kinetic_energy_and_motion": "F 95%"}, {"frequency_cm-1": 204, "symmetry": "Bg", "allowed_in": "Raman", "gruneisen_parameter": null, "slope_cm-1_per_GPa": null, "kinetic_energy_and_motion": "F 100%; stretches Co–F"}, {"frequency_cm-1": 208, "symmetry": "Ag", "allowed_in": "Raman", "gruneisen_parameter": 3.2, "slope_cm-1_per_GPa": 26.1, "kinetic_energy_and_motion": "F 100%"}, {"frequency_cm-1": 212, "symmetry": "Bu", "allowed_in": "infrared", "gruneisen_parameter": 0.11, "slope_cm-1_per_GPa": 0.9, "kinetic_energy_and_motion": "Co 50%, F 50%"}, {"frequency_cm-1": 217, "symmetry": "Au", "allowed_in": "infrared", "gruneisen_parameter": 0.88, "slope_cm-1_per_GPa": 7.5, "kinetic_energy_and_motion": "F 81%, Co 19%"}, {"frequency_cm-1": 225, "symmetry": "Au", "allowed_in": "infrared", "gruneisen_parameter": 0.16, "slope_cm-1_per_GPa": 1.4, "kinetic_energy_and_motion": "Co 52%, F 48%"}, {"frequency_cm-1": 239, "symmetry": "Bu", "allowed_in": "infrared", "gruneisen_parameter": 0.18, "slope_cm-1_per_GPa": 1.6, "kinetic_energy_and_motion": "F 58%, Co 42%"}, {"frequency_cm-1": 281, "symmetry": "Bg", "allowed_in": "Raman", "gruneisen_parameter": 0.68, "slope_cm-1_per_GPa": 7.5, "kinetic_energy_and_motion": "F 100%"}, {"frequency_cm-1": 294, "symmetry": "Ag", "allowed_in": "Raman", "gruneisen_parameter": 1.26, "slope_cm-1_per_GPa": 14.5, "kinetic_energy_and_motion": "F 100%"}, {"frequency_cm-1": 333, "symmetry": "Bg", "allowed_in": "Raman", "gruneisen_parameter": -1.02, "slope_cm-1_per_GPa": -13.3, "kinetic_energy_and_motion": "F 100%"}, {"frequency_cm-1": 355, "symmetry": "Au", "allowed_in": "infrared", "gruneisen_parameter": 0.72, "slope_cm-1_per_GPa": 10.0, "kinetic_energy_and_motion": "Co 74%, F 26%; stretches Co–F"}, {"frequency_cm-1": 367, "symmetry": "Bu", "allowed_in": "infrared", "gruneisen_parameter": 0.66, "slope_cm-1_per_GPa": 9.5, "kinetic_energy_and_motion": "Co 67%, F 33%; stretches Co–F"}, {"frequency_cm-1": 385, "symmetry": "Au", "allowed_in": "infrared", "gruneisen_parameter": 0.78, "slope_cm-1_per_GPa": 11.8, "kinetic_energy_and_motion": "Co 73%, F 27%"}, {"frequency_cm-1": 387, "symmetry": "Ag", "allowed_in": "Raman", "gruneisen_parameter": -0.45, "slope_cm-1_per_GPa": -6.9, "kinetic_energy_and_motion": "F 100%; stretches Co–F"}, {"frequency_cm-1": 507, "symmetry": "Bu", "allowed_in": "infrared", "gruneisen_parameter": 0.05, "slope_cm-1_per_GPa": 0.9, "kinetic_energy_and_motion": "F 87%; stretches Co–F"}, {"frequency_cm-1": 521, "symmetry": "Bu", "allowed_in": "infrared", "gruneisen_parameter": 0.1, "slope_cm-1_per_GPa": 2.1, "kinetic_energy_and_motion": "F 79%, Co 21%; stretches Co–F"}, {"frequency_cm-1": 528, "symmetry": "Au", "allowed_in": "infrared", "gruneisen_parameter": 0.14, "slope_cm-1_per_GPa": 2.8, "kinetic_energy_and_motion": "F 80%, Co 20%; stretches Co–F"}, {"frequency_cm-1": 622, "symmetry": "Bg", "allowed_in": "Raman", "gruneisen_parameter": -0.03, "slope_cm-1_per_GPa": -0.8, "kinetic_energy_and_motion": "F 100%; stretches Co–F"}], "bulk_modulus_GPa": 26, "percent_change_of_axes_for_1_percent_of_volume": {"a": 0.59, "b": 0.47, "c": 0.15}}, "structure": {"cell": {"a": 8.54, "b": 5.04, "c": 5.253, "beta": 121.89}, "sites": [["Co", "4c", 0.25, 0.25, 0], ["F", "4e", 0, 0.6311, 0.25], ["F", "8f", 0.1917, 0.0623, 0.243]], "relaxed_in": "r²SCAN+U (U = 2.3 eV on Co)", "starting_structure": "a measured one from the Crystallography Open Database"}, "ground_state": {"method": "r²SCAN+U", "program": "dft", "energy_above_hull_meV_per_atom": 0, "magnetic_order": "antiferromagnetic"}, "notes_on_the_results": {"notes": ["The line at 204 cm⁻¹ moves too unevenly on the two sides to have a single slope. Squeezing and stretching give Grüneisen parameters of −0.67 and −2.61. Any other figure for such a line is the mean of the two sides', and counts as no value.", "Its harmonic spectrum, by frozen waves, has a mode of 44i cm⁻¹ at q = (0, 1/2, 0), so the crystal may distort at 0 K, and all of this is for the undistorted structure.", "The remaining notes are on the crystal's structure and ground state.", "The crystal's relaxation began in space group R-3c with 8 atoms in the primitive cell, and didn't keep that symmetry."]}, "run_times": {"this_property": ["r²SCAN+U relaxation in a fixed cell, 9 runs (8 atoms, 448 k-points, spin-polarised): from 18 s (1 step) to 1.7 min (7 steps) on 16 vCPUs, summing to 8.2 min.", "r²SCAN+U finite-difference Γ-point phonons with their ground state, 3 runs (8 atoms, 168 k-points, spin-polarised): 2.8 to 4.8 min each on 16 vCPUs, summing to 11 min.", "Together these used 5.2 vCPU-hours."]}}